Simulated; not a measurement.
{"formula": "PtSi2", "space_group": "Pnnm", "property": "phonon spectrum", "method": {"name": "harmonic phonons by finite displacements in r²SCAN", "program": "The DFT code for the forces and phonopy 4.13 for the interpolation, with our own scripts for the force constants and sums", "known_error": "In our tests on crystals that r²SCAN makes metals without moments, the entropy at 298 K was typically 2% from the measured one and at worst 13% too low (13 crystals), the highest optical frequency at Γ, without any longitudinal shift, typically 4% and at worst 14% (14), and the zone's boundary wasn't tested."}, "notes": ["The force constants are from frozen waves at 9 distinct wavevectors, on a superlattice that is at least 11 Å across.", "The electrons are smeared by 0.15 eV, which weakens any anomaly that comes from the Fermi surface.", "The sums over the modes are given whether or not the crystal survives to each temperature, and leave out anharmonicity, thermal expansion and the electrons' part.", "The k-points can move a metal's low modes far: in our tests a denser mesh raised one by half in one metal, and made a large imaginary one real in another.", "An instability that the Fermi surface causes between the calculated wavevectors could be missed, as could a weak one to a uniform strain.", "The Debye temperature is that of a Debye spectrum with the same mean frequency, and can lie far from the usual one, which rests on the sound waves.", "The dispersion's lines are in the reciprocal axes of the conventional cell, and run from Γ up to the wave that doubles the primitive cell. A point with * is interpolated, which is least sure for the lowest branches, and can make a real mode imaginary.", "Wavevectors q are in the reciprocal axes of the conventional cell.", "The values leave out spin–orbit coupling."], "structure": {"cell": {"a": 5.621, "b": 6.05, "c": 2.821}, "sites": [["Pt", "2a", 0, 0, 0], ["Si", "4g", 0.1629, 0.3773, 0]], "relaxed_in": "r²SCAN", "starting_structure": "a calculated one from the Alexandria database"}, "values": {"has_imaginary_modes": false, "highest_frequency_cm-1": 454, "optical_frequencies_at_gamma_cm-1": [94, 120, 121, 163, 185, 191, 194, 217, 238, 321, 326, 335, 413, 438, 454], "frequencies_at_zone_boundary_cm-1": {"q = (0, 1/2, 0)": [57, 57, 88, 88, 118, 118, 172, 172, 202, 202, 225, 225, 332, 332, 368, 368, 446, 446], "q = (1/2, 0, 1/2)": [58, 58, 111, 111, 171, 171, 221, 221, 279, 279, 304, 304, 335, 335, 336, 336, 439, 439], "q = (0, 0, 1/2)": [64, 64, 116, 116, 177, 177, 213, 213, 282, 282, 297, 297, 329, 329, 337, 337, 436, 436], "q = (1/2, 1/2, 1/2)": [84, 84, 130, 130, 169, 169, 210, 210, 278, 278, 304, 304, 327, 327, 364, 364, 440, 440], "q = (1/2, 0, 0)": [85, 85, 91, 91, 125, 125, 180, 180, 187, 187, 226, 226, 327, 327, 370, 370, 436, 436], "q = (1/2, 1/2, 0)": [85, 85, 94, 94, 138, 138, 179, 179, 195, 195, 215, 215, 331, 331, 385, 385, 436, 436], "q = (0, 1/2, 1/2)": [85, 85, 130, 130, 182, 182, 199, 199, 283, 283, 296, 296, 327, 327, 358, 358, 436, 436]}, "dispersion_cm-1": {"(ζ, 0, 0)": {"ζ = 0": [0, 0, 0, 94, 120, 121, 163, 185, 191, 194, 217, 238, 321, 326, 335, 413, 438, 454], "ζ = 1/8*": [27, 27, 43, 94, 118, 123, 165, 185, 190, 194, 217, 238, 322, 324, 338, 412, 438, 450], "ζ = 1/4*": [51, 52, 79, 95, 114, 128, 169, 185, 189, 192, 218, 237, 323, 324, 343, 405, 437, 443], "ζ = 3/8*": [71, 73, 92, 101, 112, 130, 174, 185, 186, 190, 220, 232, 326, 327, 353, 390, 437, 438], "ζ = 1/2": [85, 85, 91, 91, 125, 125, 180, 180, 187, 187, 226, 226, 327, 327, 370, 370, 436, 436]}, "(0, ζ, 0)": {"ζ = 0": [0, 0, 0, 94, 120, 121, 163, 185, 191, 194, 217, 238, 321, 326, 335, 413, 438, 454], "ζ = 1/8*": [15, 25, 41, 91, 119, 121, 164, 183, 193, 196, 217, 237, 323, 327, 337, 410, 438, 453], "ζ = 1/4*": [29, 49, 77, 82, 113, 123, 166, 179, 196, 200, 218, 235, 327, 329, 341, 400, 440, 451], "ζ = 3/8*": [43, 70, 71, 99, 107, 123, 169, 175, 200, 202, 221, 230, 331, 331, 352, 385, 443, 449], "ζ = 1/2": [57, 57, 88, 88, 118, 118, 172, 172, 202, 202, 225, 225, 332, 332, 368, 368, 446, 446]}, "(0, 0, ζ)": {"ζ = 0": [0, 0, 0, 94, 120, 121, 163, 185, 191, 194, 217, 238, 321, 326, 335, 413, 438, 454], "ζ = 1/8*": [31, 49, 64, 102, 117, 120, 185, 201, 205, 205, 222, 239, 325, 328, 331, 405, 436, 448], "ζ = 1/4*": [55, 72, 113, 114, 119, 125, 215, 222, 235, 246, 247, 249, 323, 332, 332, 382, 434, 440], "ζ = 3/8*": [65, 69, 107, 122, 159, 161, 214, 218, 272, 273, 277, 286, 318, 335, 337, 353, 435, 437], "ζ = 1/2": [64, 64, 116, 116, 177, 177, 213, 213, 282, 282, 297, 297, 329, 329, 337, 337, 436, 436]}}, "density_of_states": {"bin_width_cm-1": 25, "percent_of_modes": [0, 1, 4, 9, 11, 4, 4, 5, 12, 5, 5, 5, 3, 11, 6, 3, 0, 11, 0]}, "mean_frequency_cm-1": 239, "mean_frequency_by_element_cm-1": {"Pt": 122, "Si": 298}, "debye_temperature_of_the_mean_frequency_K": 458, "widest_gap_cm-1": 21, "branch_groups": [{"branches": 12, "range_cm-1": [0, 305], "kinetic_energy_percent": {"Si": 51, "Pt": 49}}, {"branches": 4, "range_cm-1": [318, 413], "kinetic_energy_percent": {"Si": 96}}, {"branches": 2, "range_cm-1": [434, 454], "kinetic_energy_percent": {"Si": 100}}], "zero_point_energy_meV_per_atom": 44.4, "vibrational_free_energy_meV_per_atom": {"50 K": 44, "100 K": 42, "200 K": 28, "298 K": 5, "600 K": -106, "1000 K": -312}, "vibrational_entropy_J_per_K_mol_atoms": {"50 K": 2.2, "100 K": 7.6, "200 K": 18.4, "298 K": 26.6, "600 K": 42.9, "1000 K": 55.4}, "isochoric_heat_capacity_J_per_K_mol_atoms": {"50 K": 4.7, "100 K": 11.5, "200 K": 19.2, "298 K": 21.9, "600 K": 24.1, "1000 K": 24.6}, "isochoric_specific_heat_at_298_K_J_per_g_K": 0.262, "mean_on_site_force_constant_N_per_m": {"Pt": 205, "Si": 161}, "rms_displacement_along_one_axis_at_298_K_Å": {"Pt": 0.064, "Si": 0.075}, "rms_displacement_along_one_axis_at_0_K_Å": {"Pt": 0.029, "Si": 0.048}, "rms_displacement_by_axis_at_298_K_Å": {"Pt": {"a": 0.067, "b": 0.063, "c": 0.061}, "Si": {"a": 0.067, "b": 0.072, "c": 0.085}}}, "ground_state": {"method": "r²SCAN", "program": "dft", "energy_above_hull_meV_per_atom": 42, "magnetic_order": "none"}, "notes_on_the_results": {"notes": ["The zone's boundary is listed only where a wave doubles the cell. The softest mode there has 78% of its kinetic energy on Pt and 22% on Si, and moves the atoms mostly along c.", "The remaining notes are on the crystal's structure and ground state.", "Another structure of this formula, one built by analogy with a form of NiSi₂, in space group Fm-3m, lies 11 meV per atom below the crystal."]}, "run_times": {"this_property": ["r²SCAN single point, 29 runs: from 9 s (6 atoms, 960 k-points) to 4.3 min (24 atoms, 240 k-points) on 4 vCPUs, summing to 43 min.", "r²SCAN single point, 8 runs: from 10 s (6 atoms, 960 k-points) to 35 s (24 atoms, 240 k-points) on 16 vCPUs (AMD EPYC), summing to 3.3 min.", "r²SCAN single point, 3 runs (12 atoms, 480 k-points): 3 s each on one H100 GPU, summing to 9 s.", "phonopy, phonon spectrum and thermal properties from given force constants (6 atoms): 2 s on 4 vCPUs (Intel Xeon).", "phonopy, phonon density of states from given force constants (6 atoms): 1 s on 4 vCPUs (AMD EPYC).", "phonopy, phonon dispersion from given force constants (6 atoms): 2 s on 4 vCPUs (Intel Xeon).", "Together these used 3.8 vCPU-hours and 9 s of an H100."]}}